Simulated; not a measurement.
{"title": "On amorphous GaF₃, one Ga atom takes 1 PMe₃", "sort": "ligand addition", "process": "A model of a step in thermal atomic layer etching. Materials and reagents are varied systematically, so this pair needn't be a known or workable etch.", "surface": "amorphous GaF₃. The reacting atom is one of the top Ga atoms, chosen for its low coordination. It starts with 5 F as neighbours, of which 1 F is terminal.", "notation": "Each energy is that of its equation's right side less the left, so it's negative where energy is released. What isn't in square brackets is a gas. PMe₃ is trimethylphosphine.", "series": [{"series": "On fluorides and fluorinated surfaces, a metal atom takes 1 PMe₃", "what_changes": "the surface", "here": "amorphous GaF₃"}, {"series": "On surfaces of GaF₃, a metal atom takes 1 PMe₃", "what_changes": "the face or the site", "here": "amorphous GaF₃"}, {"series": "On amorphous GaF₃, one Ga atom takes 1 of a neutral base", "what_changes": "the ligand", "here": "PMe₃"}, {"series": "On amorphous GaF₃, one Ga atom takes one PMe₃ after another", "what_changes": "their number", "here": 1}], "method": {"slab": "The slab is the lowest of 16 melts that were quenched within about 25 ps by the learned potential PET-MAD with D3(BJ). Both its sides were relaxed in r²SCAN+rVV10 before its lowest atoms were held. For this record DFT relaxed all but the 37 held atoms of the slab's 96 (Ga₂₄F₇₂), in a periodic cell of 11.80 by 11.80 Å at 90° (1.39 nm²) that is 30 Å high.", "dft": "Plane-wave PAW DFT in our DFT code, with a cutoff of 570 eV (around which the plane waves fade out), the Γ point alone, Gaussian smearing of 0.02 eV and a dipole correction. Each gas is one molecule in a box, at the same cutoff. Structures were converged on r²SCAN+rVV10's own forces, to 0.03 eV/Å unless a doubt says otherwise, by our optimiser, in which a learned potential only chooses the next point. Each energy is then a single point with a search for lower electronic states, magnetic ones included. The values in HSE06-D3(BJ), rev-vdW-DF2, RPBE and ωB97M-V are such single points on r²SCAN+rVV10's structures, and not those methods' own minima or saddles. RPBE has no dispersion term, so can put a state that dispersion binds, as it does a large adsorbed molecule, far too high. VASP 6.6.1 repeated r²SCAN+rVV10's single points, with its own PAW datasets and a cutoff of 600 eV.", "search": "Each changed surface was searched with the potential PET-MAD-S 1.6, learned from r²SCAN without spin, with D3(BJ) added, in 144 to 672 relaxations from random starts, short hot dynamics, ligands placed anew and hops of anions. Only forms in which every ligand is whole and bonded to the reacting atom, and no other metal atom has moved by over 1.6 Å, were counted. Those counts include a deeper search, from new starts and with more moves of anions, for the surface without its Ga atom and 3 F. The vacancy was also searched without the limit on moves. Molecules' shapes and spins were searched with the learned potential OrbMol-v2. DFT relaxed the lowest one or few of each, and its own lowest is given. A lower form may exist."}, "known_errors": ["This sort of step hasn't been checked against measurements on surfaces.", "A search with twice the effort and another seed led DFT to a form of one of the changed surfaces over 0.1 eV lower in 11 of 46 repeated cases (by up to 1.33 eV). Those repeats were made without any deeper search. On halides, slabs with 1.5 to 2.1 times the atoms changed 12 cases' energies by 0.076 eV on average (2.1% of their mean size), and by at most 0.22. VASP, on the same structures and where it found the same total moments, changed 26 cases' energies by 0.035 eV on average (1.3% of their mean size), and by at most 0.18. A finer k-mesh changed 24 cases' energies by 0.007 eV on average (0.2% of their mean size), and by at most 0.08.", "With two or more ligands on the atom, one search alone can miss a far lower form. ", "Molecules and crystals passed our check of the changes between like cases, against measured or tabulated enthalpies, which include the vibrations that these energies lack. r²SCAN+rVV10's mean errors, with their shares of the enthalpies' mean size, were 0.17 eV (5%) for 19 sublimations of halides, 0.10 eV (9%) for 13 gaseous dimers and adducts, 0.31 eV (33%) for 9 gas reactions that each exchange two to four F for Cl (half of it from InF₃ alone) and 0.33 eV (35%) for 4 reactions that form gaseous acetylacetonates. In the first two groups its values mostly lie above the enthalpies. On r²SCAN+rVV10's structures the four shares were 4, 8, 50 and 52% in HSE06-D3(BJ); 11, 10, 39 and 46% in rev-vdW-DF2; 43, 42, 41 and 53% in RPBE; 4, 5, 35 and 24% in ωB97M-V.", "Energies are electronic ones, extrapolated to no smearing, with no zero-point, thermal or entropy terms and no spin–orbit coupling. They hold for this slab and coverage, and the slab's size wasn't varied for this case.", "These are differences between minima. No barrier was calculated, nor any decomposition of the ligands, and each gas is the one written molecule, though some would condense or form larger ones."], "doubts": ["An amorphous surface has many unlike sites, and this is one site of one small model."], "values": [{"quantity": "energy to take up the last ligand", "definition": "[the starting surface] + PMe₃ → [the surface with 1 PMe₃ on its Ga atom]", "eV": {"r²SCAN+rVV10": -1.92, "HSE06-D3(BJ)": -1.88, "rev-vdW-DF2": -1.77, "RPBE": -1.05, "ωB97M-V": -1.79, "r²SCAN+rVV10 in VASP": -1.94}, "agreement": "The 4 methods with dispersion agree on the sign, and span 0.15 eV, or 8% of r²SCAN+rVV10's value. RPBE, without dispersion, has the same sign as r²SCAN+rVV10."}, {"quantity": "energy for the atom to leave with its ligands", "definition": "[the surface with 1 PMe₃ on its Ga atom] → [the surface without its Ga atom and 3 F] + GaF₃(PMe₃)", "eV": {"r²SCAN+rVV10": 3.18, "HSE06-D3(BJ)": 2.87, "rev-vdW-DF2": 2.58, "RPBE": 1.35, "ωB97M-V": 3.08, "r²SCAN+rVV10 in VASP": 3.2}, "agreement": "The 4 methods with dispersion agree on the sign, and span 0.60 eV, or 19% of r²SCAN+rVV10's value. RPBE, without dispersion, has the same sign as r²SCAN+rVV10."}, {"quantity": "energy for the atom to leave as its plain halide", "definition": "[the starting surface] → [the surface without its Ga atom and 3 F] + GaF₃", "eV": {"r²SCAN+rVV10": 3.1, "HSE06-D3(BJ)": 2.78, "rev-vdW-DF2": 2.46, "RPBE": 1.69, "ωB97M-V": 2.98, "r²SCAN+rVV10 in VASP": 3.11}, "agreement": "The 4 methods with dispersion agree on the sign, and span 0.64 eV, or 21% of r²SCAN+rVV10's value. RPBE, without dispersion, has the same sign as r²SCAN+rVV10."}, {"quantity": "energy of the whole removal from this site", "definition": "[the starting surface] + PMe₃ → [the surface without its Ga atom and 3 F] + GaF₃(PMe₃)", "eV": {"r²SCAN+rVV10": 1.26, "HSE06-D3(BJ)": 0.99, "rev-vdW-DF2": 0.81, "RPBE": 0.3, "ωB97M-V": 1.29, "r²SCAN+rVV10 in VASP": 1.26}, "agreement": "The 4 methods with dispersion agree on the sign, and span 0.48 eV, or 38% of r²SCAN+rVV10's value. RPBE, without dispersion, has the same sign as r²SCAN+rVV10."}, {"quantity": "energy of the vacancy's healing", "definition": "[the surface without its Ga atom and 3 F] → [the surface without its Ga atom and 3 F, with its other metal atoms free to change sites]", "eV": {"HSE06-D3(BJ)": 0.04, "rev-vdW-DF2": -0.03, "RPBE": 0.35, "r²SCAN+rVV10 in VASP": -0.17}}], "notes": ["In the search for the surface with 1 PMe₃ on its Ga atom, the learned potential met a form 0.12 eV below its own lowest, in which a ligand was no longer bonded to the reacting atom, and which DFT didn't calculate. That form was passed over, so the state may be metastable.", "The energies of leaving and removal are to the vacancy at the atom's own site. Adding the energy of healing gives them once its neighbours have moved."], "states": {"about": "All of these are r²SCAN+rVV10's, unless a key names another method. An atom's number is its place in the cell, and a bonded neighbour is any atom within about 1.3 times the sum of the covalent radii. A slab's gap and edges are those of the whole thin slab at its k-points, surface states and underside included, so they aren't the material's own. Where a molecule has no bound empty level, its LUMO is a state of its box. The dipole is the whole cell's, and is positive where its positive end is on top. Numbers differ from state to state. Positions are those of the reacting atom, its ligands and their bonded neighbours, or of the atoms around a vacancy, with the vacuum along +z.", "each": [{"state": "the starting surface", "formula": "Ga₂₄F₇₂", "bonded_neighbours_Å": {"Ga78": "F61 1.71, F7 1.83, F3 1.85, F26 1.97, F21 2.09"}, "bonds_that_tie_it_to_the_surface_Å": {"Ga78": [1.83, 1.85, 1.97, 2.09]}, "bader_charges_e": {"Ga78": 2.18}, "gap_eV": {"r²SCAN+rVV10": 4.3, "HSE06-D3(BJ)": 5.83}, "band_edges_from_the_vacuum_eV": {"r²SCAN+rVV10": {"highest_filled": -9.67, "lowest_empty": -5.37}, "HSE06-D3(BJ)": {"highest_filled": -10.86, "lowest_empty": -5.03}}, "dipole_e_Å": -0.21, "positions_Å": "F3 10.85 13.20 14.42; F7 8.50 12.63 12.60; F21 9.53 10.95 14.22; F26 8.63 14.87 13.99; F61 8.07 12.76 15.72; Ga78 9.02 12.97 14.32"}, {"state": "the surface with 1 PMe₃ on its Ga atom", "formula": "Ga₂₄PC₃H₉F₇₂", "other_starts_relaxed_by_dft_lie_higher_by_eV": [0.0, 0.0, 0.0], "bonded_neighbours_Å": {"Ga78": "F61 1.77, F7 1.85, F21 1.97, F3 2.10, P97 2.33"}, "bonds_that_tie_it_to_the_surface_Å": {"Ga78": [1.85, 1.97, 2.1]}, "ligands'_bonds_to_metal_atoms_Å": ["PMe₃: P97–Ga78 2.33"], "rise_from_its_starting_place_Å": 0.24, "bader_charges_e": {"Ga78": 1.89, "P97": 1.88, "sum over the ligands": 0.51}, "gap_eV": {"r²SCAN+rVV10": 3.96, "HSE06-D3(BJ)": 4.98}, "band_edges_from_the_vacuum_eV": {"r²SCAN+rVV10": {"highest_filled": -7.46, "lowest_empty": -3.5}, "HSE06-D3(BJ)": {"highest_filled": -8.13, "lowest_empty": -3.15}}, "dipole_e_Å": 1.21, "positions_Å": "F3 10.88 12.90 14.37; F7 8.55 12.75 12.73; F21 9.51 10.73 14.30; F61 7.20 11.97 15.01; Ga78 8.82 12.55 14.55; P97 9.20 13.84 16.46; C98 7.64 14.56 17.02; C99 9.73 12.69 17.76; C100 10.44 15.13 16.36; H101 7.76 14.97 18.02; H102 6.88 13.79 17.02; H103 7.36 15.35 16.32; H104 9.85 13.21 18.70; H105 10.67 12.23 17.47; H106 8.98 11.90 17.88; H107 11.41 14.69 16.12; H108 10.17 15.85 15.59; H109 10.50 15.64 17.33"}, {"state": "PMe₃", "formula": "PC₃H₉", "bader_charges_e": {"P1": 1.6}}, {"state": "the surface without its Ga atom and 3 F", "formula": "Ga₂₃F₆₉", "other_starts_relaxed_by_dft_lie_higher_by_eV": [0.23, 0.3, 0.41, 0.44], "bonded_neighbours_Å": {"F7": "Ga89 1.86, Ga78 1.90", "Ga89": "F20 1.72, F7 1.86, F27 1.88, F69 1.89, F19 1.99", "F20": "Ga89 1.72", "Ga85": "F19 1.84, F14 1.89, F2 1.89, F27 1.91, F42 1.91, F36 1.92", "F58": "Ga88 1.86, Ga91 2.01", "Ga88": "F58 1.86, F56 1.89, F51 1.90, F52 1.90, F45 1.91, F43 1.96", "Ga92": "F10 1.86, F34 1.87, F14 1.88, F21 1.88, F68 1.89, F35 1.91", "Ga91": "F3 1.72, F35 1.82, F56 1.90, F9 1.92, F58 2.01"}, "gap_eV": {"r²SCAN+rVV10": 4.92, "HSE06-D3(BJ)": 6.46}, "dipole_e_Å": 0.08, "positions_Å": "F7 -3.28 12.75 12.70; F20 -2.81 10.22 14.37; F58 -3.28 16.38 13.69; Ga85 0.28 12.53 12.82; Ga88 -4.76 16.15 12.58; Ga89 -2.33 11.18 13.03; Ga91 -2.24 17.69 12.59; Ga92 -0.26 15.35 10.89"}, {"state": "GaF₃(PMe₃)", "formula": "GaPC₃H₉F₃", "bonded_neighbours_Å": {"Ga1": "F4 1.76, F2 1.76, F3 1.76, P5 2.37"}, "bader_charges_e": {"Ga1": 1.91, "F2": -0.75, "F3": -0.75, "F4": -0.75, "P5": 1.79}, "homo_lumo_gap_eV": {"r²SCAN+rVV10": 6.81, "HSE06-D3(BJ)": 7.24}, "positions_Å": "Ga1 7.47 9.89 7.47; F2 8.74 10.66 6.52; F3 6.29 8.99 6.52; F4 6.78 10.91 8.74; P5 8.61 8.19 8.67; C6 10.00 8.84 9.64; C7 7.53 7.33 9.83; C8 9.30 6.93 7.57; H9 9.62 9.57 10.35; H10 10.70 9.33 8.97; H11 10.51 8.04 10.18; H12 8.07 6.55 10.37; H13 7.12 8.05 10.54; H14 6.70 6.89 9.28; H15 8.49 6.48 6.99; H16 9.81 6.15 8.14; H17 9.99 7.40 6.88"}, {"state": "GaF₃", "formula": "GaF₃", "bonded_neighbours_Å": {"Ga1": "F4 1.72, F2 1.72, F3 1.72"}, "bader_charges_e": {"Ga1": 2.07, "F4": -0.69}}, {"state": "the surface without its Ga atom and 3 F, with its other metal atoms free to change sites", "formula": "Ga₂₃F₆₉", "other_starts_relaxed_by_dft_lie_higher_by_eV": [0.0, 0.36, 0.37, 0.51], "bonded_neighbours_Å": {"F3": "Ga85 1.89, Ga89 1.92", "F7": "Ga89 1.87, Ga78 1.89", "Ga89": "F20 1.72, F7 1.87, F36 1.90, F3 1.92, F69 1.92", "F20": "Ga89 1.72", "F58": "Ga88 1.88, Ga91 1.97", "Ga88": "F58 1.88, F51 1.88, F56 1.90, F45 1.91, F52 1.92, F43 1.93", "Ga79": "F36 1.85, F32 1.90, F48 1.90, F33 1.91, F19 1.94, F27 2.00", "Ga92": "F34 1.86, F10 1.87, F21 1.87, F14 1.88, F68 1.88, F35 1.92"}, "gap_eV": {"r²SCAN+rVV10": 4.79, "HSE06-D3(BJ)": 6.33}, "dipole_e_Å": 0.28}]}, "run_times": ["r²SCAN+rVV10 relaxation in our DFT code, with the learned potential PET-MAD choosing the steps, 15 runs (92 to 109 atoms): 38 to 183 s each on 16 vCPUs (AMD EPYC, Intel Xeon).", "r²SCAN+rVV10 single point in our DFT code, with a search for lower electronic states, 15 runs (92 to 109 atoms): 47 to 306 s each on 16 vCPUs (AMD EPYC, Intel Xeon).", "search for low forms with the learned potential PET-MAD and D3(BJ), 6 runs (92 to 109 atoms): 1,073 to 5,409 s each on 16 vCPUs (AMD EPYC, Intel Xeon).", "rev-vdW-DF2 single point in our DFT code, with a search for lower electronic states, 4 runs (92 to 109 atoms): 33 to 86 s each on 16 vCPUs (AMD EPYC, AMD EPYC 9755, Intel Xeon).", "RPBE single point in our DFT code, with a search for lower electronic states, 4 runs (92 to 109 atoms): 45 to 85 s each on 16 vCPUs (Intel Xeon, Intel Xeon 6975P-C).", "HSE06-D3(BJ) single point in our DFT code, with a search for lower electronic states, 3 runs (92 to 96 atoms): 14 to 22 s each on one H100.", "ωB97M-V single point in our DFT code, with a search for lower electronic states, 3 runs (92 to 96 atoms): 26 to 29 s each on one H100.", "HSE06-D3(BJ) single point in our DFT code, with a search for lower electronic states (109 atoms): 497 s on 16 vCPUs (Intel Xeon).", "ωB97M-V single point in our DFT code, with a search for lower electronic states (109 atoms): 1,117 s on 16 vCPUs (Intel Xeon).", "search for a molecule's low forms with the learned potential OrbMol-v2, 3 runs (4 to 17 atoms): 16 to 47 s each on 8 vCPUs (AMD EPYC).", "r²SCAN+rVV10 relaxation of a molecule in our DFT code, with the learned potential OrbMol-v2 choosing the steps, 3 runs (4 to 17 atoms): 16 to 30 s each on 16 vCPUs (AMD EPYC).", "r²SCAN+rVV10 single point of a molecule in our DFT code, with a search for lower electronic states, 3 runs (4 to 17 atoms): 29 to 166 s each on 8 vCPUs (AMD EPYC, Intel Xeon).", "rev-vdW-DF2 single point of a molecule in our DFT code, with a search for lower electronic states, 3 runs (4 to 17 atoms): 20 to 40 s each on 8 vCPUs (AMD EPYC, Intel Xeon).", "RPBE single point of a molecule in our DFT code, with a search for lower electronic states, 3 runs (4 to 17 atoms): 10 to 71 s each on 8 vCPUs (AMD EPYC, Intel Xeon).", "HSE06-D3(BJ) single point of a molecule in our DFT code, with a search for lower electronic states, 2 runs (4 to 13 atoms): 23 to 32 s each on 8 vCPUs (AMD EPYC).", "ωB97M-V single point of a molecule in our DFT code, with a search for lower electronic states, 2 runs (4 to 13 atoms): 61 to 83 s each on 8 vCPUs (AMD EPYC).", "HSE06-D3(BJ) single point of a molecule in our DFT code, with a search for lower electronic states (17 atoms): 54 s on 16 vCPUs (Intel Xeon).", "ωB97M-V single point of a molecule in our DFT code, with a search for lower electronic states (17 atoms): 158 s on 16 vCPUs (Intel Xeon)."]}